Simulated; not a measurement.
{"formula": "CuNbSe2", "space_group": "P6_3mc", "property": "Bader charges", "method": {"name": "r²SCAN, with Bader's analysis of the density", "program": "our DFT code", "known_error": "In our tests on over 100 crystals, our DFT code's and VASP's mean charges of an element differed by 0.01 e in the median, and by about 0.3 e at most, in perchlorates, where our DFT code's match a calculation with all the electrons."}, "notes": ["Sites are numbered by element in the order of the structure's list, and are given only where an element's atoms differ by 0.05 e or more.", "A Bader charge is not an oxidation state: in a salt it's usually smaller, and in an alloy it also counts how the atoms share the space.", "Our own script averages the atoms' charges, and gives any maximum of the density on a bond between two like atoms of a non-metal or metalloid to those atoms.", "Electrons between the atoms, as in an electride, count as an atom's unless the density has a maximum there.", "The remaining notes are on the crystal's structure and ground state.", "r²SCAN puts Cu's and Ag's filled d levels too high, so such a compound's gap is typically 0.6 to 1.1 eV too narrow, and can close."], "values": {"mean_charges_e": {"Cu": 0.43, "Nb": 1.33, "Se": -0.88}, "charges_of_unlike_sites_e": {"Se1": -0.92, "Se2": -0.84}, "mean_basin_volumes_Å3": {"Cu": 14.2, "Nb": 15.0, "Se": 23.1}}, "structure": {"cell": {"a": 3.554, "c": 13.795}, "sites": [["Cu", "2b", "1/3", "2/3", 0], ["Nb", "2b", "1/3", "2/3", 0.2149], ["Se", "2b", "1/3", "2/3", 0.5928], ["Se", "2b", "1/3", "2/3", 0.8323]], "relaxed_in": "r²SCAN", "starting_structure": "a calculated one from the Alexandria database"}, "ground_state": {"method": "r²SCAN", "program": "our DFT code", "energy_above_hull_meV_per_atom": 65, "magnetic_order": "none"}, "run_times": {"this_property": ["Our DFT code, r²SCAN single point with Bader charges (8 atoms, 784 k-points): 32 s on 4 vCPUs (AMD EPYC)."]}}